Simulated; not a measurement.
{"formula": "TlVO2(TeO3)", "space_group": "Pna2_1", "property": "effective masses", "method": {"name": "r²SCAN without spin–orbit coupling or phonons, as the bare bands' conductivity masses, averaged over each edge's carriers at 300 K", "program": "The DFT code and BoltzTraP2 26.3.1"}, "notes": ["A carrier's mass is the harmonic mean over directions.", "The distance to the next band is the least at one k-point, among the states within 0.1 eV of the edge.", "Spin–orbit coupling on its heavy atoms can change the masses markedly.", "Coordinates of k are in the reciprocal axes of the conventional cell.", "The remaining notes are on the crystal's structure and ground state.", "In our tests on thirteen oxides of pentavalent V, the gap in r²SCAN was from 13% narrower than the measured one to 30% wider, and more often wider."], "caution": "Some of these results are doubtful; see the notes after them.", "structure": {"cell": {"a": 7.287, "b": 8.646, "c": 7.902}, "sites": [["Tl", "4a", 0.0273, 0.1055, 0], ["V", "4a", 0.2254, 0.7417, 0.1245], ["Te", "4a", 0.0226, 0.5361, 0.8121], ["O", "4a", 0.064, 0.1731, 0.6501], ["O", "4a", 0.1005, 0.5528, 0.0465], ["O", "4a", 0.1288, 0.6334, 0.3546], ["O", "4a", 0.2282, 0.8203, 0.9325], ["O", "4a", 0.2422, 0.4214, 0.76]], "relaxed_in": "r²SCAN", "starting_structure": "a calculated one from the Materials Project"}, "values": {"electron_mass_mₑ": 9.1, "electron_masses_by_direction_mₑ": {"along c": 7.1, "along b": 7.6, "along a": 17}, "electron_density_of_states_mass_mₑ": 17, "effective_density_of_conduction_states_at_300_K_per_cm3": 1.7e+21, "conduction_bottom_at": "Γ", "distance_to_the_next_conduction_band_eV": 0.0, "hole_mass_mₑ": 4.2, "hole_masses_by_direction_mₑ": {"along b": 3.9, "along a": 4.0, "along c": 4.7}, "hole_density_of_states_mass_mₑ": 5.7, "effective_density_of_valence_states_at_300_K_per_cm3": 3.4e+20, "valence_top_at": "Γ", "distance_to_the_next_valence_band_eV": 0.0}, "ground_state": {"method": "r²SCAN", "program": "dft", "energy_above_hull_meV_per_atom": 0, "magnetic_order": "none"}, "notes_on_the_results": {"notes": ["HSE06 puts the valence top at zone-boundary point k = (0, 0.5, 0.5), so the holes' masses may differ from these."], "on_the_method": {"known_error": "We have no test on bands as narrow as its electrons' and holes', whose masses depend strongly on the functional, and whose real carriers often hop as small polarons."}}, "run_times": {"this_property": ["r²SCAN single point with band energies, 5 runs (32 atoms, 24 k-points): from 19 s (bands at 30 k-points) to 3.9 min (bands at 320 k-points) on 16 vCPUs, summing to 10 min.", "r²SCAN single point with band energies (32 atoms, 24 k-points, bands at 1 k-point): 33 s on 4 vCPUs (Intel Xeon).", "BoltzTraP2, band interpolation and Boltzmann transport (32 atoms, 14 bands, 427 irreducible k-points): 5 s on 4 vCPUs (Intel Xeon).", "Together these used 2.8 vCPU-hours."]}}